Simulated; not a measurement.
{"material": "amorphous Be₀.₉Er₀.₁O₁.₀₅ on Ge", "family": "amorphous insulators on silicon, germanium and other cubic channels", "design": {"channel": "Ge", "host": "Be", "guest": "Er", "share": 0.1, "nitrogen": 0}, "what": "one periodic stack of amorphous Be₀.₉Er₀.₁O₁.₀₅ and Ge(001), with two interfaces", "formula": "Be77Er8Ge88O105", "method": "A stack is periodic, with two abrupt interfaces on Ge(001), and has no native oxide, interlayer, hydrogen or fixed charge. The insulator has just enough extra anions to take the electrons of the faces' cut bonds. The insulator was melted and quenched between the faces by the learned potential PET-MAD, with every mass set to 25 u, under restraints that keep the channel whole, its back bonds free of anions, the anions apart and the film unpolarised. Then r²SCAN relaxed it for up to about eight steps at one k-point, with the channel's inner planes held, and lined up the two sides by the potentials at their atoms. The insulator's edges are medians over 6 cells of the glass alone, which PET-MAD quenched and r²SCAN relaxed. They are from PBE0 with 1/ε∞ of exact exchange, in one snapshot of PET-MAD's zero-point and 300 K vibrations. The channel's edges are HSE06's at r²SCAN's lattice, with the valence edge raised as spin–orbit coupling raises r²SCAN's. The code is our DFT code, but for the channel's lattice and spin–orbit shift and the glass's ε∞, which are VASP's.", "check_against_measurements": {"summary": "This method failed its check, against internal photoemission from one group on 12 channels and photoemission from seven groups on silicon. Between channels, a change in the insulator's conduction edge over the channel's valence edge was 0.68 eV off (root mean square), where 0.5 was allowed and predicting no change gives 0.70. A change of insulator was 0.69 eV off for electrons, against 0.64, and 0.87 for holes, against 0.92. Without silica, both were about twice as far off as predicting no change. Against internal photoemission, the conduction edges of insulators other than silica lay 0.5 eV too low on silicon, on average, and 0.5 eV too high on germanium. Barriers for holes were 0.7 eV too high on average, and Al₂O₃'s and HfO₂'s on silicon 0.9 to 2.3 eV too high. Nine of the alloy channels weren't compared, SiGe among them. The channel's gap, which the barrier for electrons subtracts, is unchecked, as are the density, the permittivity and the bonds.", "properties": {}}, "known_limit": "Where our DFT code holds a lanthanide's 4f shell in the core, it uses pslibrary's PAW files with an added f projector. That projector was set by agreement with VASP, so a repeat in VASP isn't wholly independent.", "caveats": ["The potential feels no long-range field, and it sets where the ions near the interface end up, and so the interface's dipole. Melting eight pairs again in r²SCAN moved their mean barriers by up to 0.7 eV, and the standard errors leave that out.", "A stack has a gap if r²SCAN gives it over 0.3 eV at its one k-point. The others are averaged in, and the mean is unsound if they are the majority.", "The learned potential treated Er as Y. DFT has Er with its 4f shell in the core, so the edges leave out any 4f levels.", "By our own rule, a cell is partly crystallised if its cations' strongest Bragg peak is over half a perfect crystal's. Glassy ones have 0.15 to 0.4 of it, and some lie between.", "The hybrid's gaps of these glasses can miss those of real films by about 2 eV either way. Silica's is 9.9 eV against a measured 8.9 (Afanas'ev and Stesmans, 2000)."], "this_stack": {"electron_barrier_ev": 3.714, "hole_barrier_ev": 3.372, "r2scan_gap_at_one_k_point_ev": 0.943}, "mean_of_all_stacks": {"electron_barrier_ev": 3.833, "hole_barrier_ev": 3.253, "percent_with_a_gap": 90.0}, "partly_crystallised": false, "strongest_bragg_peak_of_the_cations": 0.146, "mean_atom_of_the_channel_faces": {"bonds_to_insulator_anions": 2.125, "bonds_to_insulator_cations": 0.062, "bonds_along_the_face": 0.0, "share_with_under_four_bonds": 0.0}, "largest_force_left_ev_angstrom": 0.117, "quench_ps": 15.0, "structure_from_learned_potential": {"lattice_angstrom": [[11.361, 0.0, 0.0], [0.0, 11.361, 0.0], [0.0, 0.0, 29.865]], "sites_fractional": [["Ge", 0.979, 0.9826, 0.4809], ["Ge", 0.267, 0.2638, 0.4737], ["Ge", 0.0357, 0.5124, 0.4643], ["Ge", 0.2602, 0.7452, 0.476], ["Ge", 0.4923, 0.9726, 0.4824], ["Ge", 0.7519, 0.2563, 0.4702], ["Ge", 0.4755, 0.48, 0.4716], ["Ge", 0.7659, 0.7686, 0.4797], ["Ge", 0.1344, 0.3658, 0.42], ["Ge", 0.3888, 0.1208, 0.433], ["Ge", 0.1259, 0.8767, 0.4333], ["Ge", 0.3811, 0.6293, 0.4251], ["Ge", 0.6258, 0.3798, 0.4257], ["Ge", 0.8795, 0.1225, 0.4288], ["Ge", 0.6272, 0.8737, 0.4299], ["Ge", 0.877, 0.6303, 0.4306], ["Ge", 0.9984, 0.2446, 0.3792], ["Ge", 0.2523, 0.0027, 0.3846], ["Ge", 0.0032, 0.7532, 0.3824], ["Ge", 0.2554, 0.5035, 0.3782], ["Ge", 0.5019, 0.2485, 0.3812], ["Ge", 0.7505, 0.001, 0.3819], ["Ge", 0.5063, 0.7531, 0.3802], ["Ge", 0.7524, 0.507, 0.3814], ["Ge", 0.125, 0.125, 0.3328], ["Ge", 0.375, 0.375, 0.3328], ["Ge", 0.125, 0.625, 0.3328], ["Ge", 0.375, 0.875, 0.3328], ["Ge", 0.625, 0.125, 0.3328], ["Ge", 0.875, 0.375, 0.3328], ["Ge", 0.625, 0.625, 0.3328], ["Ge", 0.875, 0.875, 0.3328], ["Ge", 0.0, 0.0, 0.2853], ["Ge", 0.25, 0.25, 0.2853], ["Ge", 0.0, 0.5, 0.2853], ["Ge", 0.25, 0.75, 0.2853], ["Ge", 0.5, 0.0, 0.2853], ["Ge", 0.75, 0.25, 0.2853], ["Ge", 0.5, 0.5, 0.2853], ["Ge", 0.75, 0.75, 0.2853], ["Ge", 0.125, 0.375, 0.2377], ["Ge", 0.375, 0.125, 0.2377], ["Ge", 0.125, 0.875, 0.2377], ["Ge", 0.375, 0.625, 0.2377], ["Ge", 0.625, 0.375, 0.2377], ["Ge", 0.875, 0.125, 0.2377], ["Ge", 0.625, 0.875, 0.2377], ["Ge", 0.875, 0.625, 0.2377], ["Ge", 0.0, 0.25, 0.1902], ["Ge", 0.25, 0.0, 0.1902], ["Ge", 0.0, 0.75, 0.1902], ["Ge", 0.25, 0.5, 0.1902], ["Ge", 0.5, 0.25, 0.1902], ["Ge", 0.75, 0.0, 0.1902], ["Ge", 0.5, 0.75, 0.1902], ["Ge", 0.75, 0.5, 0.1902], ["Ge", 0.125, 0.125, 0.1426], ["Ge", 0.375, 0.375, 0.1426], ["Ge", 0.125, 0.625, 0.1426], ["Ge", 0.375, 0.875, 0.1426], ["Ge", 0.625, 0.125, 0.1426], ["Ge", 0.875, 0.375, 0.1426], ["Ge", 0.625, 0.625, 0.1426], ["Ge", 0.875, 0.875, 0.1426], ["Ge", 0.0082, 0.9954, 0.0951], ["Ge", 0.2568, 0.2451, 0.0924], ["Ge", 0.0132, 0.491, 0.0963], ["Ge", 0.2611, 0.7425, 0.0941], ["Ge", 0.499, 0.0031, 0.0958], ["Ge", 0.7492, 0.2526, 0.0961], ["Ge", 0.5106, 0.4951, 0.093], ["Ge", 0.758, 0.7437, 0.0968], ["Ge", 0.1445, 0.3786, 0.0449], ["Ge", 0.3875, 0.1283, 0.0425], ["Ge", 0.142, 0.8742, 0.0488], ["Ge", 0.3956, 0.6212, 0.0444], ["Ge", 0.6421, 0.3787, 0.043], ["Ge", 0.8859, 0.1346, 0.0543], ["Ge", 0.6379, 0.8807, 0.0558], ["Ge", 0.894, 0.6221, 0.0529], ["Ge", 0.0002, 0.2596, 0.0052], ["Ge", 0.2873, 0.9702, 0.9987], ["Ge", 0.0318, 0.7296, 0.007], ["Ge", 0.2901, 0.4837, 0.9946], ["Ge", 0.5201, 0.253, 0.9939], ["Ge", 0.7443, 0.0248, 0.0116], ["Ge", 0.5257, 0.766, 0.0039], ["Ge", 0.8039, 0.4875, 0.0002], ["O", 0.0709, 0.0198, 0.8168], ["Be", 0.4013, 0.5706, 0.9079], ["Er", 0.4842, 0.6287, 0.8234], ["Er", 0.221, 0.5138, 0.5437], ["O", 0.0421, 0.1563, 0.9667], ["O", 0.17, 0.5783, 0.774], ["Be", 0.5219, 0.449, 0.5688], ["Be", 0.4159, 0.3932, 0.8477], ["O", 0.801, 0.8661, 0.678], ["O", 0.877, 0.0214, 0.8671], ["Be", 0.8067, 0.2631, 0.567], ["O", 0.2177, 0.21, 0.5255], ["O", 0.8979, 0.593, 0.5699], ["Be", 0.4955, 0.2921, 0.6915], ["O", 0.4213, 0.6909, 0.891], ["O", 0.1389, 0.6259, 0.9873], ["O", 0.5128, 0.7781, 0.5653], ["O", 0.9675, 0.7887, 0.9601], ["Be", 0.2417, 0.0364, 0.8937], ["Be", 0.1334, 0.842, 0.8492], ["O", 0.0752, 0.7497, 0.5678], ["Be", 0.9611, 0.7549, 0.7956], ["Er", 0.8206, 0.4826, 0.6211], ["Be", 0.6607, 0.1002, 0.5322], ["O", 0.2493, 0.9021, 0.8634], ["O", 0.9211, 0.2521, 0.8956], ["O", 0.1175, 0.1133, 0.8841], ["O", 0.1408, 0.4697, 0.8509], ["O", 0.1766, 0.5361, 0.6842], ["Be", 0.7114, 0.6867, 0.9242], ["O", 0.7714, 0.5734, 0.9526], ["O", 0.0485, 0.4352, 0.5166], ["O", 0.7653, 0.8081, 0.8973], ["Be", 0.9998, 0.8029, 0.6079], ["Be", 0.9712, 0.3339, 0.7891], ["Be", 0.2831, 0.2806, 0.7105], ["O", 0.3641, 0.0994, 0.882], ["Be", 0.4908, 0.5942, 0.7055], ["O", 0.2869, 0.7051, 0.5354], ["O", 0.7476, 0.4051, 0.7445], ["Be", 0.6831, 0.8819, 0.93], ["Be", 0.6945, 0.6252, 0.6934], ["O", 0.5756, 0.9896, 0.5344], ["Be", 0.1845, 0.2484, 0.7705], ["O", 0.3593, 0.4857, 0.8169], ["Be", 0.6028, 0.7519, 0.7567], ["Be", 0.0328, 0.5546, 0.7831], ["O", 0.2224, 0.3621, 0.744], ["Be", 0.2922, 0.9845, 0.618], ["O", 0.5223, 0.5318, 0.5242], ["O", 0.2567, 0.745, 0.7218], ["Be", 0.7382, 0.7459, 0.846], ["Be", 0.4233, 0.5479, 0.6262], ["O", 0.293, 0.8652, 0.5892], ["Er", 0.3347, 0.2339, 0.6064], ["O", 0.395, 0.6071, 0.6708], ["O", 0.2528, 0.9764, 0.9426], ["Be", 0.8416, 0.142, 0.8881], ["O", 0.9092, 0.3781, 0.976], ["Be", 0.4914, 0.2481, 0.7772], ["Be", 0.0416, 0.2658, 0.6175], ["O", 0.5972, 0.2462, 0.6621], ["O", 0.7682, 0.13, 0.56], ["O", 0.2483, 0.1588, 0.7319], ["Be", 0.8998, 0.1641, 0.6742], ["Be", 0.1068, 0.038, 0.6327], ["O", 0.472, 0.2697, 0.8294], ["O", 0.7851, 0.0914, 0.6633], ["O", 0.4639, 0.1117, 0.7678], ["O", 0.3469, 0.3957, 0.4941], ["Be", 0.7434, 0.0792, 0.7697], ["Be", 0.3836, 0.8137, 0.5525], ["O", 0.2804, 0.9674, 0.7788], ["O", 0.1083, 0.5343, 0.6032], ["O", 0.03, 0.0442, 0.5314], ["Be", 0.0301, 0.5622, 0.864], ["O", 0.6031, 0.5245, 0.6975], ["O", 0.7051, 0.6119, 0.8779], ["O", 0.024, 0.8701, 0.8814], ["O", 0.1625, 0.3192, 0.6267], ["Be", 0.5741, 0.8906, 0.8045], ["O", 0.0079, 0.4396, 0.7552], ["O", 0.6329, 0.478, 0.8153], ["O", 0.4684, 0.9181, 0.8368], ["O", 0.4876, 0.6683, 0.7477], ["O", 0.9257, 0.4786, 0.8909], ["Be", 0.7463, 0.4241, 0.7957], ["Be", 0.7817, 0.2797, 0.733], ["O", 0.6997, 0.1755, 0.7396], ["O", 0.6373, 0.9463, 0.6176], ["O", 0.4071, 0.8613, 0.9858], ["Be", 0.6649, 0.0694, 0.9369], ["Er", 0.5428, 0.0911, 0.853], ["O", 0.8557, 0.3558, 0.816], ["O", 0.8539, 0.8086, 0.5949], ["O", 0.8658, 0.8821, 0.5002], ["Be", 0.6064, 0.2931, 0.6136], ["O", 0.3233, 0.474, 0.6041], ["Be", 0.229, 0.5046, 0.8142], ["Be", 0.9741, 0.3782, 0.9234], ["Be", 0.0283, 0.7696, 0.9161], ["O", 0.943, 0.7676, 0.7423], ["O", 0.3227, 0.3333, 0.8853], ["O", 0.2541, 0.19, 0.8133], ["O", 0.5853, 0.0242, 0.691], ["O", 0.6304, 0.7633, 0.8119], ["Be", 0.3355, 0.8907, 0.8184], ["O", 0.5424, 0.5572, 0.6003], ["Be", 0.1468, 0.1049, 0.5468], ["O", 0.0504, 0.2213, 0.7889], ["O", 0.0032, 0.1436, 0.6403], ["Be", 0.1658, 0.6113, 0.9371], ["O", 0.6379, 0.1293, 0.9868], ["Be", 0.7958, 0.5197, 0.9038], ["O", 0.7255, 0.3926, 0.8923], ["Be", 0.1998, 0.4523, 0.6317], ["Be", 0.1938, 0.3904, 0.8887], ["O", 0.5176, 0.3366, 0.74], ["O", 0.9577, 0.4737, 0.6697], ["O", 0.3716, 0.2917, 0.6738], ["O", 0.2847, 0.5388, 0.9362], ["O", 0.0131, 0.6999, 0.6465], ["Be", 0.16, 0.4771, 0.734], ["O", 0.107, 0.3437, 0.9237], ["Be", 0.1892, 0.0517, 0.711], ["O", 0.0269, 0.9241, 0.6286], ["Be", 0.6663, 0.1473, 0.6885], ["O", 0.0907, 0.6578, 0.8994], ["Be", 0.5181, 0.0083, 0.7375], ["Be", 0.6356, 0.484, 0.8673], ["O", 0.6138, 0.7624, 0.9535], ["O", 0.6351, 0.1689, 0.4898], ["Be", 0.2023, 0.7839, 0.5693], ["Be", 0.8598, 0.3594, 0.8676], ["Be", 0.144, 0.9434, 0.7822], ["Be", 0.6619, 0.2839, 0.91], ["Be", 0.1275, 0.1443, 0.8298], ["O", 0.4911, 0.4716, 0.89], ["O", 0.5388, 0.2731, 0.9331], ["O", 0.3963, 0.3733, 0.9759], ["O", 0.0794, 0.0018, 0.7366], ["Be", 0.5802, 0.894, 0.5744], ["O", 0.7074, 0.1602, 0.8981], ["Er", 0.08, 0.8341, 0.6954], ["Be", 0.5298, 0.0153, 0.6413], ["Be", 0.8225, 0.7882, 0.7217], ["O", 0.1951, 0.0799, 0.5933], ["Be", 0.0011, 0.076, 0.7743], ["Be", 0.0544, 0.5677, 0.6568], ["O", 0.7549, 0.6465, 0.6488], ["Be", 0.065, 0.2075, 0.9186], ["O", 0.5821, 0.9747, 0.9145], ["O", 0.9442, 0.3081, 0.5834], ["O", 0.4144, 0.0537, 0.622], ["Be", 0.2755, 0.6334, 0.6916], ["Be", 0.9509, 0.3614, 0.5366], ["O", 0.767, 0.9759, 0.9564], ["O", 0.5155, 0.8767, 0.7529], ["Be", 0.8238, 0.7033, 0.5636], ["O", 0.211, 0.9899, 0.6669], ["Be", 0.8219, 0.9665, 0.8156], ["Be", 0.6175, 0.4279, 0.7331], ["Be", 0.9473, 0.3977, 0.7103], ["O", 0.3776, 0.8752, 0.5003], ["Be", 0.2148, 0.7175, 0.7758], ["Be", 0.3951, 0.7764, 0.7515], ["O", 0.5015, 0.3197, 0.5819], ["Be", 0.5589, 0.6494, 0.5601], ["O", 0.1538, 0.6097, 0.4795], ["O", 0.854, 0.8275, 0.8238], ["Er", 0.8648, 0.0086, 0.6007], ["O", 0.7117, 0.7149, 0.7308], ["Be", 0.7058, 0.9632, 0.6673], ["Be", 0.0209, 0.0101, 0.8666], ["Be", 0.4289, 0.3595, 0.9222], ["O", 0.1131, 0.8056, 0.7981], ["O", 0.973, 0.6238, 0.8192], ["O", 0.8696, 0.0461, 0.7765], ["O", 0.7168, 0.7058, 0.5308], ["O", 0.7225, 0.338, 0.5963], ["Be", 0.8054, 0.7679, 0.6418], ["Er", 0.4114, 0.8744, 0.9071], ["O", 0.8989, 0.2681, 0.7074], ["Be", 0.3393, 0.2152, 0.8549], ["O", 0.6764, 0.9985, 0.8055], ["Be", 0.8776, 0.8748, 0.8746], ["Be", 0.0233, 0.6302, 0.5864], ["O", 0.8317, 0.3253, 0.5143], ["O", 0.3367, 0.7543, 0.7996], ["Be", 0.3217, 0.0969, 0.7744]]}, "structure_after_r2scan": {"lattice_angstrom": [[11.361, 0.0, 0.0], [0.0, 11.361, 0.0], [0.0, 0.0, 29.865]], "sites_fractional": [["Ge", 0.9767, 0.9879, 0.473], ["Ge", 0.2639, 0.2702, 0.4769], ["Ge", 0.0205, 0.5088, 0.4628], ["Ge", 0.2434, 0.7407, 0.474], ["Ge", 0.479, 0.9677, 0.4799], ["Ge", 0.7371, 0.2498, 0.4688], ["Ge", 0.4698, 0.4855, 0.4755], ["Ge", 0.7641, 0.7806, 0.4713], ["Ge", 0.1298, 0.3647, 0.4222], ["Ge", 0.3811, 0.1244, 0.4348], ["Ge", 0.1211, 0.8762, 0.4297], ["Ge", 0.3756, 0.6286, 0.427], ["Ge", 0.6165, 0.3826, 0.4273], ["Ge", 0.872, 0.1279, 0.4259], ["Ge", 0.6186, 0.8791, 0.4264], ["Ge", 0.8699, 0.6302, 0.428], ["Ge", 0.9979, 0.2457, 0.378], ["Ge", 0.2518, 0.003, 0.3835], ["Ge", 0.001, 0.7495, 0.3804], ["Ge", 0.2528, 0.5007, 0.3792], ["Ge", 0.4984, 0.2474, 0.3815], ["Ge", 0.7473, 0.0019, 0.3795], ["Ge", 0.5014, 0.7497, 0.3793], ["Ge", 0.7475, 0.5032, 0.3805], ["Ge", 0.125, 0.125, 0.3328], ["Ge", 0.375, 0.375, 0.3328], ["Ge", 0.125, 0.625, 0.3328], ["Ge", 0.375, 0.875, 0.3328], ["Ge", 0.625, 0.125, 0.3328], ["Ge", 0.875, 0.375, 0.3328], ["Ge", 0.625, 0.625, 0.3328], ["Ge", 0.875, 0.875, 0.3328], ["Ge", 0.0, 0.0, 0.2853], ["Ge", 0.25, 0.25, 0.2853], ["Ge", 0.0, 0.5, 0.2853], ["Ge", 0.25, 0.75, 0.2853], ["Ge", 0.5, 0.0, 0.2853], ["Ge", 0.75, 0.25, 0.2853], ["Ge", 0.5, 0.5, 0.2853], ["Ge", 0.75, 0.75, 0.2853], ["Ge", 0.125, 0.375, 0.2377], ["Ge", 0.375, 0.125, 0.2377], ["Ge", 0.125, 0.875, 0.2377], ["Ge", 0.375, 0.625, 0.2377], ["Ge", 0.625, 0.375, 0.2377], ["Ge", 0.875, 0.125, 0.2377], ["Ge", 0.625, 0.875, 0.2377], ["Ge", 0.875, 0.625, 0.2377], ["Ge", 0.0, 0.25, 0.1902], ["Ge", 0.25, 0.0, 0.1902], ["Ge", 0.0, 0.75, 0.1902], ["Ge", 0.25, 0.5, 0.1902], ["Ge", 0.5, 0.25, 0.1902], ["Ge", 0.75, 0.0, 0.1902], ["Ge", 0.5, 0.75, 0.1902], ["Ge", 0.75, 0.5, 0.1902], ["Ge", 0.125, 0.125, 0.1426], ["Ge", 0.375, 0.375, 0.1426], ["Ge", 0.125, 0.625, 0.1426], ["Ge", 0.375, 0.875, 0.1426], ["Ge", 0.625, 0.125, 0.1426], ["Ge", 0.875, 0.375, 0.1426], ["Ge", 0.625, 0.625, 0.1426], ["Ge", 0.875, 0.875, 0.1426], ["Ge", 0.0007, 0.0005, 0.0955], ["Ge", 0.2496, 0.249, 0.0925], ["Ge", 0.0064, 0.4951, 0.0962], ["Ge", 0.2546, 0.747, 0.0944], ["Ge", 0.4935, 0.0067, 0.0956], ["Ge", 0.7426, 0.255, 0.0962], ["Ge", 0.504, 0.4988, 0.0932], ["Ge", 0.751, 0.7482, 0.097], ["Ge", 0.1292, 0.3778, 0.0442], ["Ge", 0.3724, 0.1263, 0.0419], ["Ge", 0.1273, 0.8742, 0.0494], ["Ge", 0.3821, 0.6219, 0.0445], ["Ge", 0.6275, 0.3772, 0.0425], ["Ge", 0.8706, 0.1314, 0.0526], ["Ge", 0.6266, 0.8809, 0.0543], ["Ge", 0.8794, 0.6212, 0.0528], ["Ge", 0.9823, 0.2596, 0.005], ["Ge", 0.2676, 0.9693, 0.9987], ["Ge", 0.0148, 0.7309, 0.0083], ["Ge", 0.2696, 0.4877, 0.9956], ["Ge", 0.499, 0.2537, 0.9944], ["Ge", 0.725, 0.0264, 0.0088], ["Ge", 0.5037, 0.7699, 0.0047], ["Ge", 0.7848, 0.4877, 0.0006], ["O", 0.0333, 0.0143, 0.8164], ["Be", 0.3708, 0.5683, 0.9073], ["Er", 0.447, 0.6206, 0.8226], ["Er", 0.1533, 0.5439, 0.5521], ["O", 0.0143, 0.1526, 0.9662], ["O", 0.1286, 0.5715, 0.7738], ["Be", 0.4753, 0.45, 0.5725], ["Be", 0.381, 0.3871, 0.8474], ["O", 0.7707, 0.857, 0.6735], ["O", 0.8415, 0.0159, 0.8661], ["Be", 0.7744, 0.2568, 0.5677], ["O", 0.2142, 0.2186, 0.5294], ["O", 0.8548, 0.5943, 0.5652], ["Be", 0.4547, 0.2892, 0.6923], ["O", 0.3898, 0.6882, 0.8889], ["O", 0.12, 0.6272, 0.9878], ["O", 0.4788, 0.7782, 0.5673], ["O", 0.9449, 0.7919, 0.9627], ["Be", 0.207, 0.0298, 0.8938], ["Be", 0.0965, 0.8341, 0.8493], ["O", 0.0555, 0.7262, 0.5722], ["Be", 0.924, 0.7509, 0.7951], ["Er", 0.786, 0.4771, 0.6154], ["Be", 0.6451, 0.0892, 0.5307], ["O", 0.2135, 0.8929, 0.8637], ["O", 0.884, 0.2452, 0.8956], ["O", 0.0826, 0.1057, 0.8838], ["O", 0.1059, 0.4651, 0.8503], ["O", 0.1089, 0.5267, 0.6859], ["Be", 0.6818, 0.6823, 0.9244], ["O", 0.7458, 0.5706, 0.9527], ["O", 0.0194, 0.4356, 0.517], ["O", 0.7332, 0.8026, 0.8968], ["Be", 0.9616, 0.8049, 0.601], ["Be", 0.93, 0.3254, 0.7889], ["Be", 0.2337, 0.2782, 0.7084], ["O", 0.3286, 0.0922, 0.8805], ["Be", 0.4423, 0.5825, 0.7069], ["O", 0.2595, 0.7118, 0.5351], ["O", 0.7129, 0.4031, 0.7432], ["Be", 0.6509, 0.8778, 0.9291], ["Be", 0.6483, 0.6207, 0.6855], ["O", 0.5561, 0.9826, 0.5334], ["Be", 0.1435, 0.2425, 0.7701], ["O", 0.3235, 0.4803, 0.8166], ["Be", 0.5744, 0.7376, 0.7564], ["Be", 0.9926, 0.5499, 0.7853], ["O", 0.176, 0.3569, 0.7442], ["Be", 0.2544, 0.992, 0.6177], ["O", 0.5109, 0.5334, 0.53], ["O", 0.1792, 0.7393, 0.7179], ["Be", 0.7045, 0.7382, 0.8455], ["Be", 0.3507, 0.5321, 0.6323], ["O", 0.2592, 0.8779, 0.5857], ["Er", 0.2883, 0.2412, 0.6081], ["O", 0.3314, 0.5855, 0.6789], ["O", 0.2256, 0.9713, 0.9429], ["Be", 0.8045, 0.136, 0.8867], ["O", 0.888, 0.3776, 0.9763], ["Be", 0.4565, 0.2427, 0.7768], ["Be", 0.9965, 0.2552, 0.6214], ["O", 0.558, 0.2396, 0.6638], ["O", 0.7452, 0.1211, 0.5619], ["O", 0.2059, 0.1538, 0.731], ["Be", 0.856, 0.1579, 0.6779], ["Be", 0.0664, 0.0371, 0.6306], ["O", 0.4378, 0.2626, 0.8294], ["O", 0.7421, 0.0825, 0.6688], ["O", 0.4232, 0.107, 0.7674], ["O", 0.3429, 0.4006, 0.4948], ["Be", 0.7029, 0.0728, 0.7712], ["Be", 0.354, 0.8224, 0.5507], ["O", 0.2413, 0.963, 0.7789], ["O", 0.0306, 0.5164, 0.6094], ["O", 0.0344, 0.0505, 0.5209], ["Be", 0.9954, 0.5574, 0.8646], ["O", 0.5579, 0.5197, 0.6948], ["O", 0.6728, 0.6067, 0.8783], ["O", 0.9877, 0.8636, 0.8814], ["O", 0.1123, 0.307, 0.6373], ["Be", 0.5402, 0.8823, 0.8049], ["O", 0.9607, 0.4364, 0.7571], ["O", 0.5963, 0.4769, 0.8151], ["O", 0.4319, 0.9098, 0.8365], ["O", 0.4544, 0.6617, 0.7482], ["O", 0.8911, 0.4709, 0.8901], ["Be", 0.7074, 0.4201, 0.7957], ["Be", 0.7367, 0.2702, 0.7352], ["O", 0.6524, 0.1699, 0.7431], ["O", 0.6003, 0.9471, 0.6183], ["O", 0.3847, 0.8609, 0.9845], ["Be", 0.6319, 0.0653, 0.9354], ["Er", 0.5053, 0.083, 0.8528], ["O", 0.813, 0.3457, 0.8158], ["O", 0.8209, 0.8088, 0.5889], ["O", 0.8681, 0.8863, 0.4929], ["Be", 0.5662, 0.2895, 0.6152], ["O", 0.2498, 0.4689, 0.6071], ["Be", 0.1924, 0.4985, 0.8125], ["Be", 0.9414, 0.3725, 0.9228], ["Be", 0.9952, 0.7659, 0.9175], ["O", 0.9033, 0.7617, 0.7412], ["O", 0.2894, 0.328, 0.8851], ["O", 0.2163, 0.1857, 0.8129], ["O", 0.5425, 0.0155, 0.6918], ["O", 0.5968, 0.7532, 0.8107], ["Be", 0.2968, 0.8845, 0.8178], ["O", 0.4605, 0.5569, 0.6047], ["Be", 0.1335, 0.1128, 0.5447], ["O", 0.0108, 0.2148, 0.7893], ["O", 0.954, 0.1329, 0.6419], ["Be", 0.1381, 0.6086, 0.9374], ["O", 0.615, 0.129, 0.9851], ["Be", 0.7629, 0.5141, 0.9039], ["O", 0.6898, 0.3884, 0.8922], ["Be", 0.1313, 0.4424, 0.6369], ["Be", 0.1597, 0.384, 0.8873], ["O", 0.4817, 0.3351, 0.7405], ["O", 0.8799, 0.4829, 0.6762], ["O", 0.3312, 0.2943, 0.675], ["O", 0.2574, 0.5375, 0.9363], ["O", 0.9418, 0.6971, 0.6441], ["Be", 0.1005, 0.4645, 0.7351], ["O", 0.0734, 0.3368, 0.922], ["Be", 0.1472, 0.0464, 0.7101], ["O", 0.9919, 0.9209, 0.6223], ["Be", 0.623, 0.1392, 0.6909], ["O", 0.0555, 0.6517, 0.9011], ["Be", 0.4756, 0.0031, 0.7379], ["Be", 0.6007, 0.4811, 0.8674], ["O", 0.5865, 0.7587, 0.9535], ["O", 0.6263, 0.1532, 0.4868], ["Be", 0.1734, 0.7899, 0.5681], ["Be", 0.8224, 0.3525, 0.8676], ["Be", 0.1049, 0.9363, 0.7814], ["Be", 0.6261, 0.2784, 0.9084], ["Be", 0.0907, 0.1379, 0.8295], ["O", 0.4579, 0.4679, 0.8891], ["O", 0.5057, 0.2683, 0.9329], ["O", 0.3711, 0.3747, 0.9762], ["O", 0.0383, 0.9945, 0.7361], ["Be", 0.5532, 0.8903, 0.574], ["O", 0.6694, 0.155, 0.895], ["Er", 0.028, 0.8364, 0.6926], ["Be", 0.4898, 0.0174, 0.6411], ["Be", 0.7853, 0.7788, 0.7183], ["O", 0.1561, 0.0896, 0.5943], ["Be", 0.9617, 0.0699, 0.7742], ["Be", 0.9855, 0.5609, 0.662], ["O", 0.7056, 0.6407, 0.6399], ["Be", 0.0315, 0.2012, 0.9178], ["O", 0.5472, 0.9696, 0.9139], ["O", 0.9088, 0.3079, 0.5856], ["O", 0.375, 0.0618, 0.6231], ["Be", 0.209, 0.6213, 0.6955], ["Be", 0.923, 0.3578, 0.5376], ["O", 0.737, 0.9748, 0.9533], ["O", 0.4811, 0.8715, 0.7538], ["Be", 0.7861, 0.7071, 0.5563], ["O", 0.1668, 0.9862, 0.6655], ["Be", 0.7851, 0.9608, 0.8154], ["Be", 0.5804, 0.4254, 0.7304], ["Be", 0.8674, 0.4053, 0.7168], ["O", 0.3608, 0.8739, 0.498], ["Be", 0.1693, 0.7146, 0.7722], ["Be", 0.3781, 0.7755, 0.7556], ["O", 0.4568, 0.3231, 0.5867], ["Be", 0.4928, 0.6442, 0.5675], ["O", 0.1326, 0.6099, 0.4804], ["O", 0.8177, 0.8229, 0.823], ["Er", 0.8168, 1.0, 0.6082], ["O", 0.6732, 0.7069, 0.7248], ["Be", 0.6628, 0.951, 0.6686], ["Be", 0.9849, 0.004, 0.8662], ["Be", 0.3964, 0.3559, 0.9225], ["O", 0.0731, 0.8004, 0.7986], ["O", 0.9342, 0.6208, 0.8207], ["O", 0.8297, 0.0407, 0.7758], ["O", 0.6977, 0.726, 0.5191], ["O", 0.6831, 0.3309, 0.596], ["Be", 0.7912, 0.7478, 0.6382], ["Er", 0.377, 0.8698, 0.9062], ["O", 0.8535, 0.2627, 0.7103], ["Be", 0.3043, 0.2092, 0.8541], ["O", 0.639, 0.9912, 0.8071], ["Be", 0.8433, 0.8688, 0.8736], ["Be", 0.9658, 0.6272, 0.5934], ["O", 0.8057, 0.3168, 0.5158], ["O", 0.2974, 0.749, 0.796], ["Be", 0.2813, 0.0929, 0.7737]]}, "definitions": "The barrier for holes is the channel's valence edge less the insulator's, and that for electrons is the insulator's conduction edge less the channel's. By our own rule, the glass's valence edge passes over one filled level for every 20 anions, which in oxides usually puts it 0.2 to 0.7 eV under the highest, and with nitrogen can put it further. Its conduction edge passes over up to as many empty levels that are spread over fewer than ten atoms.", "run_times": ["r²SCAN and HSE06 on the channel's crystal in our DFT code (8 atoms): 44 s on 16 vCPUs (Intel Xeon).", "melt, quench and vibrations of the glass with PET-MAD, 6 runs (133 atoms): 4,150 to 4,262 s each on 4 vCPUs (AMD EPYC).", "r²SCAN relaxation of the glass in our DFT code, 6 runs (133 atoms): 213 to 544 s each on 16 vCPUs (AMD EPYC, Intel Xeon).", "levels of the glass in our DFT code, once with HSE06 and twice with dielectric-dependent PBE0, 6 runs (133 atoms): 151 to 273 s each on 16 vCPUs (AMD EPYC, Intel Xeon).", "melt and quench of the insulator on the channel with PET-MAD, 10 runs (278 atoms): 735 to 3,117 s each on 16 vCPUs (AMD EPYC, Intel Xeon).", "r²SCAN relaxation of the stack in our DFT code, 10 runs (278 atoms): 236 to 1,411 s each on 16 vCPUs (AMD EPYC, Intel Xeon)."]}